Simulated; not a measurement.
{"series": "A free film of rutile (P4₂/mnm) GeO2 with (100) faces, 6 layers of cations thick, in a 2×2 cell, at its crystal's own lattice, with both faces ended alike", "what_changes": "the ending", "about": "These values are gathered from the members' own records, and the series may have further members that aren't given here. A pair of members is compared in the methods that have both. The methods disagree on it if two put it in opposite orders, each by more than any stated margin, and it's otherwise too close to tell if one is within that margin. Signs are counted likewise. A percentage is null where the mean size is within the margin. Agreement between methods doesn't show that they're right.", "quantities": [{"quantity": "the mean surface energy of its two faces, against free H2O at 0 K, in J/m²", "methods_and_checks": ["Single points, in VASP unless another code is named, on r²SCAN+rVV10 structures that the learned potential PET-MAD searched, at 0 K with static nuclei. One-shot HSE06 is HSE06's energy and levels on r²SCAN+rVV10's orbitals, without self-consistency. r²SCAN+rVV10's adsorption energies of water, with no vibrations, against 10 heats measured on oxides' powders: 39% off on average (our mark is 25%), and 10 are too large in size; the changes between them are 59% off (mark 50%), and 26 of 33 go the right way. This missed our marks. r²SCAN+rVV10's adsorption energies of water and ammonia, with no vibrations, against 6 from thermal desorption off single faces of TiO2 and MgO: 24% off on average (our mark is 25%), and 5 are too large in size; the changes between them are 40% off (mark 50%), and 6 of 6 go the right way. This met our marks. r²SCAN+rVV10's surface energies with water, against 7 measured on powders: 62% off on average (our mark is 25%), and 0 are too large in size; the changes between them are 92% off (mark 50%), and 13 of 17 go the right way. This missed our marks. A search with twice the effort, from another seed, found a lower form, by over 0.02 J/m², in 3 of 34 films with an ending or moved ions that keep their phase. The largest gain was 0.09 J/m², or 8% of their mean surface energy. The records give the forms so found, but a film with no such start may have missed as much."], "members": [{"member": "3 × (H2O taken up) on each face", "r²SCAN+rVV10": 0.224, "r²SCAN": 0.112, "PBEsol": -0.06, "LDA": -0.183, "one-shot HSE06": 0.169}, {"member": "5 × (H2O taken up) on each face", "note": "Some of its molecules are on no cation, and its levels depend on how those are turned, so they aren't compared.", "r²SCAN+rVV10": -0.365, "r²SCAN": -0.376, "PBEsol": -0.53, "LDA": -0.965, "one-shot HSE06": -0.229}], "agreement": {"margin": 0.02, "all methods": {"on_each_member's_sign": {"agree": 1, "disagree": 1}, "on_each_pair's_order": {"agree": 1, "disagree": 0}}, "r²SCAN against r²SCAN+rVV10": {"on_each_member's_sign": {"agree": 2, "disagree": 0}, "on_each_pair's_order": {"agree": 1, "disagree": 0}, "mean_difference": -0.0615, "mean_absolute_difference_as_percent_of_the_mean_size": 20.9, "mean_absolute_difference_in_changes_between_members_as_percent_of_their_mean_size": 17.1}, "PBEsol against r²SCAN+rVV10": {"on_each_member's_sign": {"agree": 1, "disagree": 1}, "on_each_pair's_order": {"agree": 1, "disagree": 0}, "mean_difference": -0.225, "mean_absolute_difference_as_percent_of_the_mean_size": 76.2, "mean_absolute_difference_in_changes_between_members_as_percent_of_their_mean_size": 20.2}, "LDA against r²SCAN+rVV10": {"on_each_member's_sign": {"agree": 1, "disagree": 1}, "on_each_pair's_order": {"agree": 1, "disagree": 0}, "mean_difference": -0.504, "mean_absolute_difference_as_percent_of_the_mean_size": 171.0, "mean_absolute_difference_in_changes_between_members_as_percent_of_their_mean_size": 32.8}, "one-shot HSE06 against r²SCAN+rVV10": {"on_each_member's_sign": {"agree": 2, "disagree": 0}, "on_each_pair's_order": {"agree": 1, "disagree": 0}, "mean_difference": 0.0405, "mean_absolute_difference_as_percent_of_the_mean_size": 32.4, "mean_absolute_difference_in_changes_between_members_as_percent_of_their_mean_size": 32.4}}}, {"quantity": "the film's energy over the compound's usual crystal, against free H2O at 0 K, in meV per cation", "methods_and_checks": ["Single points, in VASP unless another code is named, on r²SCAN+rVV10 structures that the learned potential PET-MAD searched, at 0 K with static nuclei. One-shot HSE06 is HSE06's energy and levels on r²SCAN+rVV10's orbitals, without self-consistency. r²SCAN+rVV10's adsorption energies of water, with no vibrations, against 10 heats measured on oxides' powders: 39% off on average (our mark is 25%), and 10 are too large in size; the changes between them are 59% off (mark 50%), and 26 of 33 go the right way. This missed our marks. r²SCAN+rVV10's adsorption energies of water and ammonia, with no vibrations, against 6 from thermal desorption off single faces of TiO2 and MgO: 24% off on average (our mark is 25%), and 5 are too large in size; the changes between them are 40% off (mark 50%), and 6 of 6 go the right way. This met our marks. r²SCAN+rVV10's surface energies with water, against 7 measured on powders: 62% off on average (our mark is 25%), and 0 are too large in size; the changes between them are 92% off (mark 50%), and 13 of 17 go the right way. This missed our marks. A search with twice the effort, from another seed, found a lower form, by over 0.02 J/m², in 3 of 34 films with an ending or moved ions that keep their phase. The largest gain was 0.09 J/m², or 8% of their mean surface energy. The records give the forms so found, but a film with no such start may have missed as much."], "members": [{"member": "3 × (H2O taken up) on each face", "r²SCAN+rVV10": 58.9, "r²SCAN": 29.4, "PBEsol": -15.7, "LDA": -48.2, "one-shot HSE06": 44.6}, {"member": "5 × (H2O taken up) on each face", "note": "Some of its molecules are on no cation, and its levels depend on how those are turned, so they aren't compared.", "r²SCAN+rVV10": -96.1, "r²SCAN": -99.0, "PBEsol": -139.5, "LDA": -254.2, "one-shot HSE06": -60.4}], "agreement": {"margin": 3.0, "all methods": {"on_each_member's_sign": {"agree": 1, "disagree": 1}, "on_each_pair's_order": {"agree": 1, "disagree": 0}}, "r²SCAN against r²SCAN+rVV10": {"on_each_member's_sign": {"agree": 2, "disagree": 0}, "on_each_pair's_order": {"agree": 1, "disagree": 0}, "mean_difference": -16.2, "mean_absolute_difference_as_percent_of_the_mean_size": 20.9, "mean_absolute_difference_in_changes_between_members_as_percent_of_their_mean_size": 17.2}, "PBEsol against r²SCAN+rVV10": {"on_each_member's_sign": {"agree": 1, "disagree": 1}, "on_each_pair's_order": {"agree": 1, "disagree": 0}, "mean_difference": -59.0, "mean_absolute_difference_as_percent_of_the_mean_size": 76.1, "mean_absolute_difference_in_changes_between_members_as_percent_of_their_mean_size": 20.1}, "LDA against r²SCAN+rVV10": {"on_each_member's_sign": {"agree": 1, "disagree": 1}, "on_each_pair's_order": {"agree": 1, "disagree": 0}, "mean_difference": -133.0, "mean_absolute_difference_as_percent_of_the_mean_size": 171.1, "mean_absolute_difference_in_changes_between_members_as_percent_of_their_mean_size": 32.9}, "one-shot HSE06 against r²SCAN+rVV10": {"on_each_member's_sign": {"agree": 2, "disagree": 0}, "on_each_pair's_order": {"agree": 1, "disagree": 0}, "mean_difference": 10.7, "mean_absolute_difference_as_percent_of_the_mean_size": 32.3, "mean_absolute_difference_in_changes_between_members_as_percent_of_their_mean_size": 32.3}}}, {"quantity": "the film's gap, in eV", "methods_and_checks": ["Single points, in VASP unless another code is named, on r²SCAN+rVV10 structures that the learned potential PET-MAD searched, at 0 K with static nuclei. One-shot HSE06 is HSE06's energy and levels on r²SCAN+rVV10's orbitals, without self-consistency. The crystals' ionisation energies in HSE06, one-shot or self-consistent, against 9 from photoemission on oxides and GaN: 7% off on average (our mark is 10%), and 3 are too large in size; the changes between them are 71% off (mark 50%), and 24 of 27 go the right way. This missed our marks. A search with twice the effort, from another seed, found a lower form, by over 0.02 J/m², in 3 of 34 films with an ending or moved ions that keep their phase. The largest gain was 0.09 J/m², or 8% of their mean surface energy. The records give the forms so found, but a film with no such start may have missed as much. With hydrogen on the faces, the levels depend on which of several nearly tied arrangements is lowest. In 33 of our first 94 watered films with several forms, those within 0.1 eV of each other differed by over 0.5 eV in the vacuum's step, and by up to 1.9 eV, or 30% of an ionisation energy. One-shot gaps are wider than self-consistent ones by 10% in TiO2, 32% in CeO2, and within 5% of them in our other compounds that had both."], "members": [{"member": "3 × (H2O taken up) on each face", "r²SCAN+rVV10": 2.85, "one-shot HSE06": 4.06}, {"member": "5 × (H2O taken up) on each face", "note": "Some of its molecules are on no cation, and its levels depend on how those are turned, so they aren't compared."}, {"member": "3 × (HF taken up) on each face", "r²SCAN+rVV10": 2.86, "one-shot HSE06": 4.08}], "agreement": {"margin": 0.05, "one-shot HSE06 against r²SCAN+rVV10": {"on_each_member's_sign": {"agree": 2, "disagree": 0}, "on_each_pair's_order": {"agree": 0, "disagree": 0, "too_close_to_tell": 1}, "mean_difference": 1.21, "mean_absolute_difference_as_percent_of_the_mean_size": 42.6, "mean_absolute_difference_in_changes_between_members_as_percent_of_their_mean_size": null}}}, {"quantity": "the crystal's ionisation energy through the film's faces, as their mean, in eV", "methods_and_checks": ["Single points, in VASP unless another code is named, on r²SCAN+rVV10 structures that the learned potential PET-MAD searched, at 0 K with static nuclei. One-shot HSE06 is HSE06's energy and levels on r²SCAN+rVV10's orbitals, without self-consistency. The crystals' ionisation energies in HSE06, one-shot or self-consistent, against 9 from photoemission on oxides and GaN: 7% off on average (our mark is 10%), and 3 are too large in size; the changes between them are 71% off (mark 50%), and 24 of 27 go the right way. This missed our marks. A search with twice the effort, from another seed, found a lower form, by over 0.02 J/m², in 3 of 34 films with an ending or moved ions that keep their phase. The largest gain was 0.09 J/m², or 8% of their mean surface energy. The records give the forms so found, but a film with no such start may have missed as much. With hydrogen on the faces, the levels depend on which of several nearly tied arrangements is lowest. In 33 of our first 94 watered films with several forms, those within 0.1 eV of each other differed by over 0.5 eV in the vacuum's step, and by up to 1.9 eV, or 30% of an ionisation energy. One-shot gaps are wider than self-consistent ones by 10% in TiO2, 32% in CeO2, and within 5% of them in our other compounds that had both."], "members": [{"member": "3 × (H2O taken up) on each face", "r²SCAN+rVV10": 6.78, "one-shot HSE06": 7.68}, {"member": "5 × (H2O taken up) on each face", "note": "Some of its molecules are on no cation, and its levels depend on how those are turned, so they aren't compared."}, {"member": "3 × (HF taken up) on each face", "r²SCAN+rVV10": 8.18, "one-shot HSE06": 9.08}], "agreement": {"margin": 0.05, "one-shot HSE06 against r²SCAN+rVV10": {"on_each_member's_sign": {"agree": 2, "disagree": 0}, "on_each_pair's_order": {"agree": 1, "disagree": 0}, "mean_difference": 0.9, "mean_absolute_difference_as_percent_of_the_mean_size": 12.0, "mean_absolute_difference_in_changes_between_members_as_percent_of_their_mean_size": 0.0}}}, {"quantity": "the energy of the change from the bare film, against free H2O at 0 K, in eV for each (H2O taken up)", "methods_and_checks": ["Single points, in VASP unless another code is named, on r²SCAN+rVV10 structures that the learned potential PET-MAD searched, at 0 K with static nuclei. One-shot HSE06 is HSE06's energy and levels on r²SCAN+rVV10's orbitals, without self-consistency. r²SCAN+rVV10's adsorption energies of water, with no vibrations, against 10 heats measured on oxides' powders: 39% off on average (our mark is 25%), and 10 are too large in size; the changes between them are 59% off (mark 50%), and 26 of 33 go the right way. This missed our marks. r²SCAN+rVV10's adsorption energies of water and ammonia, with no vibrations, against 6 from thermal desorption off single faces of TiO2 and MgO: 24% off on average (our mark is 25%), and 5 are too large in size; the changes between them are 40% off (mark 50%), and 6 of 6 go the right way. This met our marks. r²SCAN+rVV10's surface energies with water, against 7 measured on powders: 62% off on average (our mark is 25%), and 0 are too large in size; the changes between them are 92% off (mark 50%), and 13 of 17 go the right way. This missed our marks. A search with twice the effort, from another seed, found a lower form, by over 0.02 J/m², in 3 of 34 films with an ending or moved ions that keep their phase. The largest gain was 0.09 J/m², or 8% of their mean surface energy. The records give the forms so found, but a film with no such start may have missed as much."], "members": [{"member": "3 × (H2O taken up) on each face", "r²SCAN+rVV10": -1.318, "r²SCAN": -1.14, "PBEsol": -1.152, "LDA": -1.636, "one-shot HSE06": -0.92}, {"member": "5 × (H2O taken up) on each face", "note": "Some of its molecules are on no cation, and its levels depend on how those are turned, so they aren't compared.", "r²SCAN+rVV10": -1.163, "r²SCAN": -0.992, "PBEsol": -0.989, "LDA": -1.476, "one-shot HSE06": -0.804}], "agreement": {"margin": 0.03, "all methods": {"on_each_member's_sign": {"agree": 2, "disagree": 0}, "on_each_pair's_order": {"agree": 1, "disagree": 0}}, "r²SCAN against r²SCAN+rVV10": {"on_each_member's_sign": {"agree": 2, "disagree": 0}, "on_each_pair's_order": {"agree": 1, "disagree": 0}, "mean_difference": 0.175, "mean_absolute_difference_as_percent_of_the_mean_size": 14.1, "mean_absolute_difference_in_changes_between_members_as_percent_of_their_mean_size": 4.5}, "PBEsol against r²SCAN+rVV10": {"on_each_member's_sign": {"agree": 2, "disagree": 0}, "on_each_pair's_order": {"agree": 1, "disagree": 0}, "mean_difference": 0.17, "mean_absolute_difference_as_percent_of_the_mean_size": 13.7, "mean_absolute_difference_in_changes_between_members_as_percent_of_their_mean_size": 5.2}, "LDA against r²SCAN+rVV10": {"on_each_member's_sign": {"agree": 2, "disagree": 0}, "on_each_pair's_order": {"agree": 1, "disagree": 0}, "mean_difference": -0.315, "mean_absolute_difference_as_percent_of_the_mean_size": 25.4, "mean_absolute_difference_in_changes_between_members_as_percent_of_their_mean_size": 3.2}, "one-shot HSE06 against r²SCAN+rVV10": {"on_each_member's_sign": {"agree": 2, "disagree": 0}, "on_each_pair's_order": {"agree": 1, "disagree": 0}, "mean_difference": 0.379, "mean_absolute_difference_as_percent_of_the_mean_size": 30.5, "mean_absolute_difference_in_changes_between_members_as_percent_of_their_mean_size": 25.2}}}, {"quantity": "the mean surface stress, in N/m", "methods_and_checks": ["Single points, in VASP unless another code is named, on r²SCAN+rVV10 structures that the learned potential PET-MAD searched, at 0 K with static nuclei. One-shot HSE06 is HSE06's energy and levels on r²SCAN+rVV10's orbitals, without self-consistency. It hasn't been checked against measurements. A search with twice the effort, from another seed, found a lower form, by over 0.02 J/m², in 3 of 34 films with an ending or moved ions that keep their phase. The largest gain was 0.09 J/m², or 8% of their mean surface energy. The records give the forms so found, but a film with no such start may have missed as much."], "members": [{"member": "3 × (H2O taken up) on each face", "r²SCAN+rVV10": 1.71}, {"member": "5 × (H2O taken up) on each face", "note": "Some of its molecules are on no cation, and its levels depend on how those are turned, so they aren't compared.", "r²SCAN+rVV10": -1.55}, {"member": "3 × (HF taken up) on each face", "r²SCAN+rVV10": -0.15}]}]}